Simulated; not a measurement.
{"formula": "DyMoO4Cl", "space_group": "C2/m", "property": "effective masses", "method": {"name": "r²SCAN without spin–orbit coupling or phonons, as the bare bands' conductivity masses, averaged over each edge's carriers at 300 K", "program": "Our DFT code and BoltzTraP2 26.3.1", "known_error": "We have no test with 4f electrons in the core, and in our tests against HSE06 with spin–orbit coupling, r²SCAN's mean masses were 8% off for the electrons of 12 semiconductors and 13% off for the holes of nine, which were mostly too light."}, "notes": ["A carrier's mass is the harmonic mean over directions.", "The distance to the next band is the least at one k-point, among the states within 0.1 eV of the edge.", "Real 4f levels, which are left out, can lie within the gap, and then take the place of a band edge.", "Values are capped at 50 mₑ. A heavier mass is only rough, and the interpolation's noise can make it far too light.", "Coordinates of k are in the reciprocal axes of the conventional cell.", "The remaining notes are on the crystal's structure and ground state.", "Dy is calculated as trivalent, with its 4f electrons held in the core, so their moment and levels are left out. Its PAW file is pslibrary's, regenerated with an added f projector that was set by agreement with VASP.", "The gap in r²SCAN is usually too narrow, but the 4f levels that are left out, above all Pr's and Tb's, can really lie inside a wide gap, and make the real one narrower still."], "values": {"electron_mass_mₑ": 1.5, "electron_masses_by_direction_mₑ": {"at 26° from a": 1.2, "along b": 1.4, "at 26° from the normal to the ab plane": 2.1}, "electron_density_of_states_mass_mₑ": 1.5, "effective_density_of_conduction_states_at_300_K_per_cm3": 4.6e+19, "conduction_bottom_at": "zone-boundary point k = (0, 0, 0.5)", "distance_to_the_next_conduction_band_eV": 0.35, "hole_mass_mₑ": 1.7, "hole_masses_by_direction_mₑ": {"along c": 0.57, "along b": "over 50", "normal to the bc plane": "over 50"}, "hole_density_of_states_mass_mₑ": 9.6, "effective_density_of_valence_states_at_300_K_per_cm3": 7.5e+20, "valence_top_at": "zone-boundary point k = (0.5, 0.5, 0)", "distance_to_the_next_valence_band_eV": 0.24}, "structure": {"cell": {"a": 10.223, "b": 7.224, "c": 6.82, "beta": 107.25}, "sites": [["Dy", "4i", 0.2229, 0, 0.1105], ["Mo", "4i", 0.3625, 0, 0.7315], ["O", "4i", 0.2953, 0, 0.4654], ["O", "4i", 0.4584, 0, 0.2007], ["O", "8j", 0.1997, 0.3106, 0.1529], ["Cl", "4i", 0.0092, 0, 0.7636]], "relaxed_in": "r²SCAN", "starting_structure": "a calculated one from the Materials Project"}, "ground_state": {"method": "r²SCAN", "program": "our DFT code", "energy_above_hull_meV_per_atom": 0, "magnetic_order_without_4f_moments": "none"}, "notes_on_the_results": {"notes": ["Holes, whose edge lies at the zone-boundary point k = (0.5, 0.5, 0): 0.57 mₑ along c, 200 along b and 280 normal to the bc plane, with a harmonic mean of 1.69. Their density-of-states mass, with all bands and valleys, is 9.60 mₑ. At the edge's own wavevector, the next band lies 0.49 eV lower. Among the states within 0.1 eV of the edge, that vertical distance falls to about 0.24 eV."]}, "run_times": {"this_property": ["Our DFT code, r²SCAN single point with band energies, 5 runs (14 atoms, 48 k-points): from 7 s (bands at 72 k-points) to 16 s (bands at 320 k-points) on 16 vCPUs (AMD EPYC), summing to 54 s.", "BoltzTraP2, band interpolation and Boltzmann transport (14 atoms, 4 bands, 584 irreducible k-points): 5 s on 4 vCPUs (Intel Xeon).", "Together these used 15 vCPU-minutes."]}}